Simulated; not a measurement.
{"formula": "MnSbTe", "space_group": "P3m1", "property": "Bader charges", "method": {"name": "r²SCAN+rVV10, with Bader's analysis of the density", "program": "our DFT code", "known_error": "In our tests on over 100 crystals, our DFT code's and VASP's mean charges of an element differed by 0.01 e in the median, and by about 0.3 e at most, in perchlorates, where our DFT code's match a calculation with all the electrons."}, "notes": ["A Bader charge is not an oxidation state: in a salt it's usually smaller, and in an alloy it also counts how the atoms share the space.", "Our own script averages the atoms' charges, and gives any maximum of the density on a bond between two like atoms of a non-metal or metalloid to those atoms.", "Electrons between the atoms, as in an electride, count as an atom's unless the density has a maximum there.", "The values leave out spin–orbit coupling.", "The remaining notes are on the crystal's structure and ground state.", "r²SCAN+rVV10 can give a metal moments that are too large, or that the real one lacks, and can choose the wrong order.", "r²SCAN's large moments on Mn made several metals' volumes over 5% too large in our tests."], "values": {"mean_charges_e": {"Mn": 0.64, "Sb": -0.17, "Te": -0.47}, "mean_basin_volumes_Å3": {"Mn": 13.2, "Sb": 30.2, "Te": 31.8}}, "structure": {"cell": {"a": 3.956, "c": 5.545}, "sites": [["Mn", "1a", 0, 0, 0], ["Sb", "1b", "1/3", "2/3", 0.2626], ["Te", "1c", "2/3", "1/3", 0.7428]], "relaxed_in": "r²SCAN+rVV10", "starting_structure": "a calculated one from the Alexandria database"}, "ground_state": {"method": "r²SCAN+rVV10", "program": "our DFT code", "energy_above_hull_meV_per_atom": 198, "magnetic_order": "antiferromagnetic"}, "notes_on_the_results": {"notes": ["The remaining notes are on the crystal's structure and ground state.", "Another structure of this formula, one built by analogy with a form of FeSbTe, in space group P2_1/c, lies 75 meV per atom below the crystal."]}, "run_times": {"this_property": ["Our DFT code, r²SCAN+rVV10 single point with Bader charges (6 atoms, 845 k-points, spin-polarised): 42 s on 16 vCPUs (Intel Xeon)."]}}